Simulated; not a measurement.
{"series": "Pd adatoms on faces of Co", "what_changes": "the face", "about": "These values are gathered from the members' own records, and the series may have further members that aren't given here. A pair of members is compared in the methods that have both. The methods disagree on it if two put it in opposite orders, each by more than any stated margin, and it's otherwise too close to tell if one is within that margin. Signs are counted likewise. A percentage is null where the mean size is within the margin. Agreement between methods doesn't show that they're right.", "quantities": [{"quantity": "barrier for hopping, in the easiest direction, in eV", "methods_and_checks": ["Plane-wave PAW in the DFT code. Sites and paths were searched on a learned potential that was corrected to each member's first method, and were converged in every semilocal one, while any hybrid's values are single points. A barrier for hopping is the highest saddle on the lowest route that was found from the adatom's lowest site to a copy of it, less that site's energy. On flat faces, mostly of metals, r²SCAN+rVV10's barriers have a median error of 26% against 87 measurements, which misses our mark of 20%."], "members": [{"member": "Co(0001)", "RPBE": 0.101, "r²SCAN+rVV10": 0.109}, {"member": "Co(10-10)", "RPBE": 0.115, "r²SCAN+rVV10": 0.02}, {"member": "fcc Co(100)", "RPBE": 0.507, "r²SCAN+rVV10": 0.605}, {"member": "fcc Co(111)", "RPBE": 0.088, "r²SCAN+rVV10": 0.08}], "agreement": {"margin": 0.02, "r²SCAN+rVV10 against RPBE": {"on_each_member's_sign": {"agree": 3, "disagree": 0, "too_close_to_tell": 1}, "on_each_pair's_order": {"agree": 3, "disagree": 1, "too_close_to_tell": 2}, "mean_difference": 0.00075, "mean_absolute_difference_as_percent_of_the_mean_size": 25.8, "mean_absolute_difference_in_changes_between_members_as_percent_of_their_mean_size": 46.8}}}, {"quantity": "adsorption energy, in eV", "methods_and_checks": ["Plane-wave PAW in the DFT code. Sites and paths were searched on a learned potential that was corrected to each member's first method, and were converged in every semilocal one, while any hybrid's values are single points. An adsorption energy is from the clean slab and the free atom, and is negative where the atom binds. Against 26 measured adsorption energies of metal atoms, nearly all on metals, r²SCAN+rVV10's median error is 26% (0.53 eV; always guessing the measured median gives 15%), and it binds too strongly in 21. That misses our mark of 10%."], "members": [{"member": "Co(0001)", "RPBE": -2.838, "r²SCAN+rVV10": -3.89}, {"member": "Co(10-10)", "RPBE": -3.27, "r²SCAN+rVV10": -4.339}, {"member": "fcc Co(100)", "RPBE": -3.202, "r²SCAN+rVV10": -4.06}, {"member": "fcc Co(111)", "RPBE": -2.881, "r²SCAN+rVV10": -3.952}], "agreement": {"margin": 0.02, "r²SCAN+rVV10 against RPBE": {"on_each_member's_sign": {"agree": 4, "disagree": 0}, "on_each_pair's_order": {"agree": 6, "disagree": 0}, "mean_difference": -1.01, "mean_absolute_difference_as_percent_of_the_mean_size": 33.2, "mean_absolute_difference_in_changes_between_members_as_percent_of_their_mean_size": 40.6}}}]}